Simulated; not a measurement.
{"formula": "UCl4F", "space_group": "I4/m", "property": "magnetic ground state among collinear orders", "method": {"name": "r²SCAN+rVV10", "program": "dft", "known_error": "On compounds of Ce, Yb and the actinides in our tests, it told rightly whether a magnet has a net moment or is an antiferromagnet in 29 of 41, and gave moments to 30 of 43 that have no magnetic order. Its competing phases and elements may have used any of our builds. Put on one zero, their energies agreed within 0.13 meV per atom in nine of ten, but about one magnetic run in fifty ended in another state."}, "notes": ["The moments are spins alone, and a site's is that within a sphere whose radius is about 0.4 of its atom's shortest bond.", "The values with spin–orbit coupling rest on a further run, with no atom moved and the spins started along c. All the others leave it out. A small change in an actinide's spin doesn't show that the coupling matters little.", "A partly filled 5f shell has several states in r²SCAN, and a calculation can end in one that is up to 0.1 eV per atom above the lowest, with another gap and another ranking of the magnetic orders. In our tests against measurement, r²SCAN bound uranium's fluorides and chlorides too strongly, by 0.06 to 0.24 eV per atom, and most at its highest valences.", "The moments on uranium are the spins alone, without the orbital moment, which opposes the spin and is usually as large or larger. The real moments on uranium, and their order, may be quite different, or they may vanish.", "r²SCAN puts the filled 5f levels of uranium too high and the empty ones too low, so the real gap may be much wider than r²SCAN's, as it was by 1.5 to 2 eV in our tests of three dioxides.", "With spin–orbit coupling a gap in r²SCAN+rVV10 is usually too narrow, so it needn't be nearer the real one than the gap without."], "caution": "Some of these results are doubtful; see the notes after them.", "values": {"magnetic_order": "antiferromagnetic", "kind_of_order_is_decided_in_this_method": true, "net_moment_μB_per_formula_unit": 0.0, "site_moments_μB": {"U": [1.0, -1.0], "Cl": [0.05, -0.05]}, "with_spin_orbit": {"sizes_of_spin_moments_μB": {"U": 0.91}}, "without_it_on_the_same_k_points": {"sizes_of_spin_moments_μB": {"U": 1.0}}, "list_of_orders": [{"order": "the ground state's order (spins opposed in all of the U–U pairs at 4.47 Å and half at 6.46 Å)", "energy_meV_per_magnetic_atom": -0.5}, {"order": "parallel spins", "energy_meV_per_magnetic_atom": 0}, {"order": "spins opposed in none of the U–U pairs at 4.47 Å and half at 6.46 Å", "energy_meV_per_magnetic_atom": 0.0}, {"order": "spins opposed in none of the U–U pairs at 4.47 Å and all at 6.46 Å", "energy_meV_per_magnetic_atom": 0.1}]}, "structure": {"cell": {"a": 8.57, "c": 4.469}, "sites": [["U", "2a", 0, 0, 0], ["Cl", "8h", 0.0776, 0.278, 0], ["F", "2b", 0, 0, 0.5]], "relaxed_in": "r²SCAN+rVV10", "starting_structure": "a calculated one from the Alexandria database"}, "ground_state": {"method": "r²SCAN+rVV10", "program": "dft", "energy_above_hull_meV_per_atom": 3}, "notes_on_the_results": {"notes": ["By their coarse meshes of k-points, the list's energies can be several meV off.", "The lowest orders that were compared lie within 1 meV per magnetic atom of each other, so in this method the crystal would order only below about 10 K, if at all, unless other pairs of spins couple more strongly.", "Spins are opposed in all of the U–U pairs at 4.47 Å and in half at 6.46 Å. The spins form alternating (101) layers, 4.0 Å apart. The pairs that F bridges at over 140° are U–F–U at 4.47 Å (180°), all opposed.", "This is the lowest state found from nine collinear starts. The list's distances and energies, per U, are from rougher runs with fewer k-points, on the structure relaxed from parallel spins. With the full k-points, and relaxed only where that promised a gain, this state lies 0.5 meV per U below parallel spins. Relaxing this order promised next to no gain, so its structure is the one to which the parallel start relaxed. The list leaves out the state without moments, which lies at +664."]}}